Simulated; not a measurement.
{"formula": "Sb8Se3S9", "space_group": "P-1", "property": "lattice thermal conductivity", "of": {"temperature_K": 600}, "method": {"name": "the phonons' Boltzmann equation with three-phonon, four-phonon and isotope scattering, and wave-like tunnelling between branches, on forces from r²SCAN+rVV10", "program": "The DFT code, phono3py 4.13 and FourPhonon 1.3, with our own scripts for the force constants", "known_error": "In our tests near 300 K, some in PBEsol, crystals that were too anharmonic for this method or had imaginary modes came out at 0.3 to 4 times the measured value."}, "notes": ["The conductivity is the ordered model's. Scattering by disorder is left out, so the disordered alloy's may be several times lower, above all where it mixes unlike masses.", "An element's sites are numbered in the order in which the structure lists them.", "Wavevectors q are in the reciprocal axes of the conventional cell.", "The values leave out spin–orbit coupling.", "The remaining notes are on the crystal's structure and ground state.", "The gap in r²SCAN+rVV10 is typically 20 to 30% too narrow, by our tests."], "caution": "Some of these results are doubtful; see the notes after them.", "structure": {"cell": {"a": 7.746, "b": 11.295, "c": 12.222, "alpha": 90.31, "beta": 108.35, "gamma": 90}, "sites": [["Sb", "2i", 0.0511, 0.4671, 0.3536], ["Sb", "2i", 0.113, 0.3342, 0.9701], ["Sb", "2i", 0.1396, 0.8228, 0.5312], ["Sb", "2i", 0.2049, 0.96, 0.1508], ["Sb", "2i", 0.3083, 0.0334, 0.8532], ["Sb", "2i", 0.3606, 0.168, 0.473], ["Sb", "2i", 0.3928, 0.6721, 0.0293], ["Sb", "2i", 0.4448, 0.5336, 0.6462], ["Se", "2i", 0.0186, 0.1958, 0.7832], ["Se", "2i", 0.0961, 0.8691, 0.944], ["Se", "2i", 0.2711, 0.3048, 0.2863], ["S", "2i", 0.0633, 0.0613, 0.3783], ["S", "2i", 0.1461, 0.3757, 0.5458], ["S", "2i", 0.187, 0.5591, 0.1204], ["S", "2i", 0.2284, 0.6893, 0.7044], ["S", "2i", 0.3143, 0.4431, 0.8739], ["S", "2i", 0.3492, 0.6203, 0.4515], ["S", "2i", 0.3983, 0.1231, 0.0468], ["S", "2i", 0.4345, 0.9414, 0.6212], ["S", "2i", 0.4776, 0.8063, 0.2051]], "relaxed_in": "r²SCAN+rVV10", "starting_structure": "an ordered model of a disordered alloy, made by putting other elements into a structure from the Materials Project or the Crystallography Open Database and relaxing it with the learned potential PET-OMat"}, "values": {"conductivity_W_per_m_K": null}, "ground_state": {"method": "r²SCAN+rVV10", "program": "dft", "energy_above_hull_meV_per_atom": 4, "magnetic_order": "none"}, "notes_on_the_results": {"notes": ["The conductivity isn't settled, since at 600 K the calculated widths of its phonons are on average 13.0% of their frequencies, and we trust this perturbation theory only up to 8%. The fitted force constants give no imaginary phonon.", "Much of the heat would pass by tunnelling between modes, which this method overestimates in a crystal of weakly bound layers, chains or molecules. The solution itself came to 0.68 W/(m K), as a mean over directions. That and the figures below may be far off, and count as no values. In our tests, crystals that were too anharmonic mostly came out at 0.4 to 0.9 times their measured conductivities, but CuI at 4 times. The force constants were fitted to the forces in 142 randomly displaced supercells, with Born charges found by perturbation theory with r²SCAN.", "By direction, the solution came to 1.18 W/(m K) along a, 0.57 along b and 0.39 along c, and its principal values are 0.30, 0.57 and 1.18. The lowest lies 1° from the normal to a and b. The lowest isn't settled, since much of it is tunnelling between modes, which this method overestimates across weakly bound layers or chains. The middle principal value, 0.57, may be too high, since 59% of it is tunnelling between modes, which this method overestimates across weakly bound chains or molecules.", "The heat capacity is 1.61 MJ/(m³ K). In displacements as large as classical thermal motion's, the cubic forces are 25% of the harmonic ones. The strongest bonds set that figure, which says little of a loosely held atom. Over all the modes, most of which carry little heat, the phonons' widths are on average 13.0% of their frequencies. Four-phonon collisions make 23% of the scattering of those that carry the heat.", "Half of the heat is carried by phonons below 26 cm⁻¹, and nine tenths below 84, in a spectrum that reaches 333. Half is carried by free paths of over 11 nm, in modes that hold 0.50% of the heat capacity. Half is carried by phonons that are faster than 1.7 km/s, and half by those that live longer than 6.0 ps. These medians follow whichever modes still carry the heat, so more scattering can raise them.", "By frequency, in steps of 20 cm⁻¹ from zero, the shares of the heat are 30, 46, 8, 5, 4 and 2%, with 5% above 120. By branch, counted from the lowest at each wavevector, the first 6 carry 25, 23, 16, 8, 4 and 1%, and the other 114 together 23%.", "These are the 8 modes with the largest shares of the heat on this mesh of 105 wavevectors, each with its number of equivalent wavevectors, its frequency, speed and lifetime, and their joint share: branch 3 at q = (1/7, 0, 0), ×2, 26 cm⁻¹, 4.0 km/s, 11 ps, 6.6%; branch 3 at q = (1/7, 0, −1/3), ×2, 29 cm⁻¹, 3.2 km/s, 6.9 ps, 3.8%; branch 2 at q = (1/7, 0, 0), ×2, 15 cm⁻¹, 2.4 km/s, 17 ps, 3.6%; branch 1 at q = (0, 1/5, 0), ×2, 11 cm⁻¹, 1.8 km/s, 27 ps, 3.0%; branch 2 at q = (0, 1/5, 0), ×2, 14 cm⁻¹, 2.1 km/s, 18 ps, 2.7%; branch 1 at q = (1/7, 0, 0), ×2, 9 cm⁻¹, 1.7 km/s, 23 ps, 2.5%; branch 1 at q = (1/7, 0, −1/3), ×2, 17 cm⁻¹, 1.7 km/s, 13 ps, 2.1%; branch 3 at q = (0, 1/5, 0), ×2, 18 cm⁻¹, 3.0 km/s, 6.9 ps, 2.1%. The modes nearest Γ also stand for the longer waves that the mesh misses, so their shares, and those of the lowest frequencies, depend on the mesh. The four-phonon rates are sampled at random, so the lifetime and share of a mode that is scattered mostly that way can be far off.", "It would be 16% higher without four-phonon scattering, the same with one isotope of each element, and the same by relaxation times, which treat every collision as resisting the flow. Tunnelling between modes gives 53% of it, or 0.36 W/(m K), which is left out of the shares of the heat above. Our own correction for the longest sound waves, which phono3py's mesh samples poorly, gives 9% of the conductivity. In grains of 100 nm, whose walls scatter every phonon, it is 0.64 W/(m K), or 94% as much. Of the heat in those grains, tunnelling aside, half is carried below 29 cm⁻¹ and nine tenths below 88, and the lowest three branches carry 59%. Tunnelling isn't calculated again for the mean values without four-phonon scattering, with one isotope of each element and in grains, but is held at 0.36 W/(m K).", "By the fitted force constants, the lowest optical mode at Γ is 22 cm⁻¹, moving the atoms mostly along a, with 74% of its kinetic energy on Sb (14% on Sb1 and 14% on Sb8), 14% on S and 13% on Se; and the lowest mode of the waves that double the cell, at q = (0, 0, 1/2), is 15 cm⁻¹, moving the atoms mostly along a, with 67% of its kinetic energy on Sb (19% on Sb5 and 19% on Sb4), 19% on Se and 14% on S. Under 40 cm⁻¹ the fit can be off by tens of cm⁻¹, and can hide a weak instability.", "At 600 K its phonons are strongly damped. Heat then also shifts their frequencies, which is left out, and can change the value by a third or more.", "A separate calculation of its harmonic spectrum, by frozen waves, found no imaginary mode at its own wavevectors."]}, "run_times": {"this_property": ["Drawing of randomly displaced supercells: 8 s on 4 vCPUs (Intel Xeon).", "r²SCAN+rVV10 single point, 146 runs: from 16 s (160 atoms, 1 k-point) to 5.6 min (200 atoms, 4 k-points) on 16 vCPUs, summing to 2.4 h.", "r²SCAN DFPT permittivity and Born charges with their ground state (40 atoms, 24 k-points, further k-points of its own for the field's response): 9.4 min on 16 vCPUs (AMD EPYC).", "phono3py and FourPhonon, phonon Boltzmann transport with three-phonon scattering and randomly sampled four-phonon processes, after a fit of force constants to given forces (40 atoms, 105 three-phonon q-points): 72 min on 16 vCPUs (AMD EPYC).", "Together these used 60 vCPU-hours."]}}